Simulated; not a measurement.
{"formula": "NaCu(CO3)2", "space_group": "R-3", "property": "magnetic ground state among collinear orders", "method": {"name": "r²SCAN", "program": "dft", "known_error": "On insulators without a U in our tests, it told rightly whether a magnet has a net moment or is an antiferromagnet in 124 of 135, missed measured ordered moments by 0.4 μB on average, and gave an order to 9 of 22 that really have none. Its competing phases and elements may have used any of our builds. Put on one zero, their energies agreed within 0.13 meV per atom in nine of ten, but about one magnetic run in fifty ended in another state."}, "notes": ["The moments are spins alone, and a site's is that within a sphere whose radius is about 0.4 of its atom's shortest bond."], "caution": "Some of these results are doubtful; see the notes after them.", "values": {"magnetic_order": "ferromagnetic", "kind_of_order_is_decided_in_this_method": false, "net_moment_μB_per_formula_unit": 2.0, "magnetisation_T": 0.23, "site_moments_μB": {"Cu": 1.01, "O": 0.12}, "list_of_orders": [{"order": "parallel spins", "energy_meV_per_magnetic_atom": 0}, {"order": "spins opposed in none of the Cu–Cu pairs at 4.67 Å and all at 5.99 Å", "energy_meV_per_magnetic_atom": 0.1}, {"order": "spins opposed in 1/3 of the Cu–Cu pairs at 4.67 Å and 5/6 at 5.99 Å", "energy_meV_per_magnetic_atom": 16.4}, {"order": "spins opposed in 2/3 of the Cu–Cu pairs at 4.67 Å and 2/3 at 5.99 Å", "energy_meV_per_magnetic_atom": 33}]}, "structure": {"cell": {"a": 4.672, "c": 16.036}, "sites": [["Na", "3a", 0, 0, 0], ["Cu", "3b", 0, 0, 0.5], ["C", "6c", 0, 0, 0.2365], ["O", "18f", 0.0276, 0.2871, 0.2385]], "relaxed_in": "r²SCAN", "starting_structure": "a calculated one from the Alexandria database"}, "ground_state": {"method": "r²SCAN", "program": "dft", "energy_above_hull_meV_per_atom": 0}, "notes_on_the_results": {"notes": ["By their coarse meshes of k-points, the list's energies can be several meV off.", "The magnetic order is undecided, since the lowest states are too close to rank with confidence. One of them has opposed spins and no net moment, and the values are for another.", "This is the lowest state found from six collinear starts. The list's distances and energies, per Cu, are from rougher runs with fewer k-points, on the structure relaxed from parallel spins. With the full k-points, and relaxed only where that promised a gain, the best other state lies 0.2 meV per Cu higher. The list leaves out further states, from +33 up.", "Without a U, the gap in r²SCAN of a compound with moments on an open d shell can be several times too narrow."]}}